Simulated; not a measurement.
{"material": "amorphous Ta₅₄Zr₂₅Al₂₁ oxide", "family": "amorphous high-κ oxides", "design": {"base": "Ta", "second": "Al", "second_percent": 21, "third": "Zr", "third_percent": 25, "fourth": null, "fourth_percent": 0, "nitrogen": 0}, "nominal_atomic_percent": {"Al": 6.64, "O": 68.4, "Ta": 17.06, "Zr": 7.9}, "method": "One cell of this glass, which learned potentials quenched from the melt and DFT then relaxed. One cell's values scatter about the glass's. Springs kept the hot anions from pairing. So fast a quench leaves more disorder than a real glass has, and the composition may really crystallise or unmix. VASP then calculated the cells in r²SCAN+rVV10 at one k-point, without spin. A cell counts as relaxed if no force is over 0.15 eV/Å. A learned potential proposes how the ions follow a strain or a field, and directions in which it slides are pinned. That can leave one cell's modulus a fifth too high. The moduli are Voigt's averages, an upper bound. Neighbours are counted within 1.32 times the cation's usual distance to its three nearest anions, and their means are over the cations. The mean bond length averages each kind of bond's median. The formation energy is from the elements' crystals and molecules, whose runs had their own cutoff and k-meshes, with no correction. The electrons' responses are plain r²SCAN's. The spectrum is of independent electrons on a finer mesh, with the empty bands raised by HSE06's shift. Tauc's line is fitted where α is 30,000 to 200,000 per cm, and no gap is given where it ends well below the cells' lowest transitions. The index is at 633 nm, from ε∞ in a finite field, with that spectrum's dispersion.", "check_against_measurements": {"summary": "Against measurements on dense films and bulk glasses of oxides and oxynitrides, this method's mean error, and its root-mean-square error in a change, were: density 1% low and 5% (45 cases); Young's modulus 18% low and 21% (29 cases); index 1% high and 3% (34 cases); dielectric constant κ 3% low and 37% (76 cases); Tauc gap 13% low and 23% (31 cases, and 1 with no value). Over amorphous materials of all sorts, they were 1% high and 2% for 50 bond lengths, and 1% high and 13% for 53 coordination numbers. No formation energy or thermal conductivity was compared.", "properties": {"density": {"bar": "met", "least_change_taken_as_resolved": "12%"}, "Young's modulus": {"bar": "missed, with an error in a change of 21% (23% among films), against a bar of 11% and 64% for predicting no change", "least_change_taken_as_resolved": "26%"}, "refractive index": {"bar": "missed, with an error in a change of 4.1% among films, against a bar of 3.5% and 19% for predicting no change", "least_change_taken_as_resolved": "7%"}, "dielectric constant κ": {"bar": "missed, with an error in a change of 37% (45% among films), against a bar of 15% and 90% for predicting no change", "least_change_taken_as_resolved": "57%"}, "Tauc gap": {"bar": "missed, with an error in a change of 23%, against a bar of 9% and 39% for predicting no change", "least_change_taken_as_resolved": "26%"}, "mean bond length": {"bar": "missed, with an error in a change of 2.7% among films, against a bar of 2% and 22% for predicting no change", "least_change_taken_as_resolved": "4%"}, "mean coordination number": {"bar": "missed, with an error in a change of 13% (15% among films), against a bar of 10% and 69% for predicting no change", "least_change_taken_as_resolved": "17%"}}}, "atoms_in_the_cell": {"Al": 7, "O": 69, "Ta": 17, "Zr": 8}, "density_g_per_cm3": 6.584, "youngs_modulus_gpa": 137.138, "mean_coordination": 5.812, "mean_bond_length_angstrom": 2.001, "formation_energy_ev_per_atom": -3.212, "static_dielectric_constant": 17.378, "refractive_index": 2.068, "tauc_gap_ev": 4.84, "bulk_modulus_gpa": 105.868, "shear_modulus_gpa": 53.398, "electronic_dielectric_constant": 4.121, "hse06_gap_between_levels_at_gamma_ev": 4.692, "failures": [], "structure_from_the_learned_potential": {"cubic_cell_side_angstrom": 10.972, "positions_angstrom": {"Al": [[0.436, 8.041, 3.471], [10.817, 10.754, 3.994], [1.434, 8.16, 10.175], [4.941, 6.627, 3.805], [3.475, 0.593, 5.811], [7.721, 9.82, 10.926], [5.55, 5.575, 6.655]], "O": [[1.988, 7.496, 2.488], [10.543, 9.181, 7.449], [7.511, 10.109, 6.735], [0.888, 4.381, 5.266], [4.236, 6.401, 2.097], [6.922, 1.459, 7.79], [2.377, 2.273, 5.929], [7.255, 10.542, 9.308], [8.426, 2.989, 0.309], [6.102, 6.202, 5.11], [10.96, 7.085, 10.234], [1.19, 1.022, 3.985], [10.149, 0.784, 5.438], [0.681, 5.104, 2.376], [2.562, 7.87, 5.765], [9.414, 0.558, 7.988], [7.702, 8.384, 4.668], [4.866, 10.379, 6.073], [8.727, 4.881, 2.878], [5.279, 8.456, 1.157], [2.323, 6.52, 9.712], [0.341, 9.213, 4.9], [8.81, 9.934, 1.354], [9.857, 0.996, 10.531], [7.016, 2.62, 2.562], [4.144, 6.456, 7.358], [9.711, 5.537, 8.639], [2.682, 3.299, 2.99], [3.808, 0.906, 4.081], [3.031, 8.66, 10.967], [2.206, 8.71, 8.527], [3.129, 10.373, 1.994], [7.857, 5.806, 0.305], [4.236, 0.105, 9.663], [0.858, 6.747, 7.233], [9.252, 9.213, 9.948], [2.103, 10.621, 6.419], [0.78, 9.73, 10.835], [6.114, 2.57, 10.022], [9.026, 5.586, 5.39], [2.138, 4.625, 7.391], [8.216, 7.73, 8.156], [7.495, 0.593, 4.708], [9.79, 0.685, 2.76], [3.64, 3.435, 9.196], [4.173, 1.379, 7.314], [0.491, 3.58, 9.676], [0.717, 6.566, 4.547], [7.251, 0.603, 0.461], [7.271, 8.084, 10.899], [5.806, 4.57, 0.992], [4.611, 8.405, 3.763], [5.017, 6.517, 10.144], [8.362, 2.924, 6.026], [4.754, 4.023, 6.414], [1.429, 0.99, 9.352], [3.632, 1.711, 0.93], [5.11, 8.83, 8.479], [3.396, 5.679, 4.345], [10.32, 3.136, 4.023], [1.189, 0.925, 1.32], [6.325, 10.372, 2.849], [2.999, 4.604, 0.754], [0.208, 9.586, 2.548], [6.637, 6.576, 2.725], [8.858, 2.936, 8.812], [9.737, 7.137, 3.293], [10.969, 2.601, 7.183], [6.872, 5.195, 7.694]], "Ta": [[1.33, 8.989, 6.69], [10.829, 1.932, 9.061], [3.478, 3.159, 7.355], [7.685, 1.668, 9.759], [8.811, 9.51, 8.087], [2.591, 5.19, 2.429], [3.92, 7.501, 8.917], [10.496, 5.032, 3.895], [7.631, 4.052, 1.518], [10.556, 10.709, 1.037], [8.31, 1.116, 6.362], [6.08, 6.751, 0.741], [0.486, 2.348, 5.378], [8.042, 6.691, 4.084], [2.03, 6.007, 5.904], [2.672, 1.402, 2.69], [3.602, 8.559, 2.018]], "Zr": [[5.463, 10.822, 8.083], [8.932, 7.063, 9.931], [0.784, 5.462, 8.941], [4.442, 3.299, 0.002], [8.573, 4.452, 7.358], [6.239, 9.813, 4.696], [2.649, 10.941, 10.766], [7.74, 0.715, 2.479]]}}, "structure_relaxed_by_dft": {"cubic_cell_side_angstrom": 10.874, "positions_angstrom": {"Al": [[0.431, 7.952, 3.419], [10.69, 10.635, 3.952], [1.437, 8.078, 10.093], [4.925, 6.556, 3.753], [3.433, 0.594, 5.75], [7.599, 9.714, 10.854], [5.519, 5.515, 6.608]], "O": [[1.959, 7.397, 2.419], [10.459, 9.114, 7.424], [7.407, 10.037, 6.679], [0.891, 4.337, 5.212], [4.205, 6.38, 2.044], [6.847, 1.478, 7.741], [2.372, 2.256, 5.858], [7.207, 10.429, 9.221], [8.441, 2.888, 0.428], [6.088, 6.179, 5.088], [0.009, 7.0, 10.187], [1.178, 0.965, 3.965], [10.031, 0.759, 5.397], [0.607, 5.045, 2.284], [2.571, 7.82, 5.679], [9.315, 0.575, 7.923], [7.692, 8.376, 4.594], [4.777, 10.244, 6.018], [8.591, 4.832, 2.938], [5.267, 8.411, 1.128], [2.325, 6.461, 9.637], [0.297, 9.101, 4.86], [8.677, 9.837, 1.381], [9.734, 0.949, 10.419], [6.808, 2.614, 2.55], [4.082, 6.379, 7.239], [9.664, 5.484, 8.571], [2.608, 3.289, 2.964], [3.804, 0.924, 4.04], [3.042, 8.582, 10.857], [2.221, 8.649, 8.454], [3.089, 10.297, 1.989], [7.806, 5.704, 0.318], [4.252, 0.112, 9.59], [0.874, 6.708, 7.164], [9.182, 9.118, 9.894], [2.049, 10.558, 6.359], [0.787, 9.637, 10.728], [6.12, 2.645, 9.987], [8.986, 5.566, 5.393], [2.122, 4.571, 7.327], [8.15, 7.638, 8.069], [7.384, 0.606, 4.644], [9.68, 0.68, 2.734], [3.621, 3.417, 9.116], [4.146, 1.349, 7.251], [0.515, 3.531, 9.651], [0.763, 6.494, 4.473], [7.112, 0.585, 0.445], [7.204, 7.976, 10.771], [5.734, 4.567, 1.029], [4.579, 8.327, 3.739], [4.969, 6.393, 10.028], [8.264, 2.93, 5.951], [4.764, 3.963, 6.314], [1.43, 0.96, 9.234], [3.581, 1.7, 0.904], [5.132, 8.715, 8.402], [3.408, 5.613, 4.28], [10.237, 3.083, 3.946], [1.144, 0.924, 1.306], [6.198, 10.302, 2.785], [2.944, 4.594, 0.732], [0.203, 9.478, 2.51], [6.574, 6.535, 2.71], [8.802, 2.944, 8.777], [9.668, 7.051, 3.244], [10.86, 2.608, 7.123], [6.812, 5.171, 7.689]], "Ta": [[1.311, 8.907, 6.618], [10.728, 1.919, 8.972], [3.475, 3.127, 7.279], [7.631, 1.645, 9.686], [8.716, 9.423, 8.034], [2.522, 5.189, 2.398], [3.898, 7.429, 8.823], [10.409, 4.99, 3.854], [7.562, 4.004, 1.531], [10.432, 10.601, 1.01], [8.214, 1.118, 6.288], [6.011, 6.667, 0.727], [0.483, 2.315, 5.31], [7.969, 6.645, 4.08], [2.058, 5.952, 5.856], [2.64, 1.398, 2.66], [3.586, 8.489, 1.98]], "Zr": [[5.433, 10.71, 7.987], [8.869, 6.975, 9.861], [0.809, 5.384, 8.883], [4.411, 3.299, 0.018], [8.509, 4.439, 7.288], [6.136, 9.71, 4.619], [2.637, 10.854, 10.653], [7.62, 0.747, 2.456]]}}, "run_times": ["melt and quench on the learned potential PET-MAD-S 1.6 (with VASP's single points, to correct its pressure), 6 runs (101 to 102 atoms): 6,831 to 8,624 s each on 4 vCPUs (AMD EPYC).", "r²SCAN+rVV10 relaxation in VASP, 6 runs (101 to 102 atoms): 397 to 1,309 s each on 16 vCPUs (AMD EPYC).", "r²SCAN response to a field in VASP, 4 runs (101 to 102 atoms): 1,079 to 2,416 s each on 16 vCPUs (AMD EPYC, Intel Xeon).", "r²SCAN+rVV10 force constants in VASP, 4 runs (101 to 102 atoms): 543 to 747 s each on 16 vCPUs (AMD EPYC, Intel Xeon).", "r²SCAN+rVV10 elastic constants in VASP, 6 runs (101 to 102 atoms): 954 to 1,120 s each on 16 vCPUs (AMD EPYC, Intel Xeon).", "HSE06 levels in VASP, 4 runs (101 to 102 atoms): 159 to 285 s each on 16 vCPUs (AMD EPYC, Intel Xeon).", "r²SCAN optical spectrum in VASP, 4 runs (101 to 102 atoms): 547 to 1,355 s each on 16 vCPUs (AMD EPYC, Intel Xeon)."]}